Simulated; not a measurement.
{"formula": "K4US5", "space_group": "I4", "property": "band gap", "method": {"name": "HSE06, without phonons or spin–orbit coupling, but for the values that name the coupling", "program": "dft", "known_error": "In our three tests on gaps that end in an empty f level, HSE06 without spin–orbit coupling lay 0 to 1.1 eV above the measured optical gap."}, "notes": ["The change that spin–orbit coupling makes to the gap is from HSE06 made self-consistent with it.", "Coordinates of k are in the reciprocal axes of the conventional cell."], "structure": {"cell": {"a": 9.67, "c": 6.06}, "sites": [["K", "8c", 0.0913, 0.3046, 0], ["U", "2a", 0, 0, 0.4755], ["S", "2a", 0, 0, 0.051], ["S", "8c", 0.0832, 0.2455, 0.5011]], "relaxed_in": "r²SCAN+rVV10", "starting_structure": "a calculated one from the Alexandria database"}, "values": {"band_gap_eV": 2.19, "gap_type": "indirect", "valence_top_at": "zone-boundary point k = (1, 0, 0)", "conduction_bottom_at": "zone-boundary point k = (0.5, 0, 0.5)", "least_direct_gap_eV": 2.31, "least_direct_gap_at": "zone-boundary point k = (1, 0, 0)", "band_gap_with_spin_orbit_eV": 1.79, "least_direct_gap_with_spin_orbit_eV": 1.92}, "ground_state": {"method": "r²SCAN+rVV10", "program": "dft", "energy_above_hull_meV_per_atom": 62, "band_gap_eV": 1.13, "band_gap_with_spin_orbit_eV": 0.91, "magnetic_order": "none"}, "run_times": {"this_property": ["HSE06 single point with band energies, 2 runs (10 atoms): 2.2 min (3×3×3 k-mesh, bands at 3 k-points) and 3.2 min (81 k-points, bands at 4 k-points) on 16 vCPUs (Intel Xeon).", "HSE06+SOC single point with band energies (10 atoms, 3×3×3 k-mesh, bands at 3 k-points): 7.3 min on 16 vCPUs (Intel Xeon).", "Together these used 3.4 vCPU-hours."]}}